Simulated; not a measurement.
{"formula": "Ga0.1In0.9TaO4", "space_group": "P2/c", "property": "random alloy", "of": {"alloy": "Ga1-xInxTaO4", "x": 0.9}, "method": {"name": "r²SCAN on a special quasirandom cell of 120 atoms, at 0 K and without the entropy of mixing; the gap is HSE06's without spin–orbit coupling, self-consistent on one k-point, plus what a dense mesh adds in the end members, and with degenerate band edges averaged", "program": "The DFT code, and icet 4.0 for the arrangement"}, "notes": ["A point with no name holds a band edge of an end member, and in the alloy may lie on a valley's slope.", "In our tests two codes' mixing energies differed by up to 1.3 meV per atom, which here would be 0.09 eV in the interaction parameter.", "The cell holds only 2 Ga atoms, so it is a rough stand-in for a random alloy, above all for the bowing.", "The distances are means over each shared site's 6 nearest atoms.", "Our list of phases has no other structure of this formula, so none was compared.", "Coordinates of k are in the reciprocal axes of the conventional cell."], "values": {"band_gap_eV": 5.31, "band_gap_with_spin_orbit_eV": 5.3, "gap_type": "indirect", "valence_top_at": "near k = (0.33, 0, 0.26)", "conduction_bottom_at": "near k = (0.12, 0.01, −0.45)", "least_direct_gap_eV": 5.59, "gaps_to_the_conduction_edge_at_other_points_eV": {"near k = (0.29, 0.49, 0.35)": 5.54, "zone-boundary point k = (0, 0.5, 0)": 5.61, "Γ": 5.7}, "bowing_at_this_x_eV": 0.07, "end_members_gaps_in_this_structure_eV": {"GaTaO4": 5.17, "InTaO4": 5.32}, "mixing_energy_meV_per_atom": 5.2, "interaction_parameter_eV_per_shared_site": 0.344, "formation_energy_eV_per_atom": -2.632, "density_g_per_cm3": 8.24, "volume_Å3_per_atom": 11.94, "volume_above_vegards_law_percent": 0.0, "mean_nearest_neighbour_distances_Å": {"Ga–O": 2.03, "In–O": 2.17}}, "structure": {"cell": {"a": 4.813, "b": 5.782, "c": 5.149, "beta": 88.8}, "sites": [[{"Ga": 0.1, "In": 0.9}, "2e", 0, 0.1757, 0.25], ["Ta", "2f", 0.5, 0.6738, 0.25], ["O", "4g", 0.2393, 0.1197, 0.9027], ["O", "4g", 0.2843, 0.3959, 0.4352]], "relaxed_in": "r²SCAN", "starting_structure": "one between the relaxed GaTaO4 and InTaO4, both begun in the structure of GaTaO4, which is a calculated one from the Materials Cloud three-dimensional crystals database, as copied in the data set Massive Atomic Diversity"}, "ground_state": {"method": "r²SCAN", "program": "dft", "energy_above_hull_meV_per_atom": 5}, "notes_on_the_results": {"notes": ["The bowing is of the gap from near k = (0.33, 0, 0.26) to near k = (0.12, 0.01, −0.45), which is 5.24 eV in GaTaO4 and 5.32 in InTaO4.", "The structure is the supercell's average, in GaTaO4's symmetry, and the atoms lie up to 0.15 Å from its sites. A learned potential took the relaxation's first steps, and DFT finished it.", "The formation energy is relative to tetragonal In, α-Ga, bcc Ta and O₂ molecules."], "on_the_method": {"known_error": "In our tests on 35 oxides of early transition metals to which it gave over 4 eV, HSE06's gap was always wider than the measured one, mostly an edge of absorption, by 1.0 eV on average."}}, "run_times": {"this_property": ["r²SCAN single point, 7 runs (12 atoms): from 3 s (48 k-points) to 36 s (300 k-points) on 4 vCPUs, summing to 1.8 min.", "r²SCAN relaxation, 2 runs (12 atoms, 72 k-points, 6 steps): 8 to 10 s each on 4 vCPUs (AMD EPYC).", "r²SCAN relaxation (120 atoms, 2×2×2 k-mesh, 5 steps): 81 s on 16 vCPUs (AMD EPYC).", "r²SCAN single point with band energies, 3 runs: from 8 s (12 atoms, 72 k-points, bands at 149 k-points) to 42 s (120 atoms, 1 k-point, bands at 8 k-points) on 16 vCPUs (AMD EPYC), summing to 59 s.", "r²SCAN single point with band energies, 6 runs (12 atoms): from 7 s (72 k-points, bands at 85 k-points) to 11 s (72 k-points, bands at 99 k-points) on 4 vCPUs, summing to 49 s.", "r²SCAN+SOC single point with band energies (12 atoms, 48 k-points, bands at 16 k-points): 6 s on 16 vCPUs (AMD EPYC).", "r²SCAN+SOC single point with band energies, 2 runs (12 atoms, 10 k-points, bands at 6 k-points): 12 to 13 s each on 4 vCPUs (AMD EPYC).", "The learned potential PET-MAD, first guess at the structure, which DFT may not use (12 atoms): 19 s on 4 vCPUs (AMD EPYC).", "The learned potential PET-MAD, relaxations of the shaken end members, with the choice of their supercell (120 atoms): 58 s on 4 vCPUs (AMD EPYC).", "HSE06 single point with band energies, 4 runs (12 atoms, bands at 6 k-points): from 20 s (10 k-points) to 23 s (36 k-points) on 16 vCPUs (AMD EPYC), summing to 87 s.", "icet and the learned potential PET-MAD, search for a special quasirandom structure, and its relaxation to start DFT from (120 atoms): 50 s on 4 vCPUs (AMD EPYC).", "HSE06 single point with unfolded bands (120 atoms, 1 k-point, bands at 6 k-points): 38 min on 16 vCPUs (AMD EPYC).", "Together these used 11 vCPU-hours.", "Of these, the runs added for a random alloy's supercell (methods run: r²SCAN, a learned potential, HSE06, r²SCAN+SOC) used 11 vCPU-hours.", "A calculation may also rest on runs that weren't added for it.", "Its runs, timed or not, include those on its pure end members."]}}